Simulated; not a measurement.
{"molecule": "Hthd", "what": "The cross section and rate for the ionisation of 2,2,6,6-tetramethyl-3,5-heptanedione (enol) by electrons, with its polarisability, in the gas", "formula": "C11H20O2", "smiles": "CC(C)(C)/C(O)=C/C(C(C)(C)C)=O", "about": "Each species is calculated as one molecule in vacuum, in its lowest form found. Molecules are chosen to fill series, and some have never been made.", "series": ["The ions of β-diketones and their imines, in the gas"], "method": {"structure": "The lowest form found of the neutral, a singlet, from starts that the learned potential OrbMol-v2 proposed. It was relaxed in ωB97X-D3(BJ), in PySCF.", "cross_section": "The binary-encounter-Bethe (BEB) model of Kim and Rudd (Phys. Rev. A 50, 3954), a formula with no fitted constant, on the binding and kinetic energies of Hartree–Fock orbitals from PySCF 2.15.1. Those are in def2-TZVP. The level with the largest share (99%) of the orbital that ωB97X-D3(BJ)'s ion lacks is moved to ωB97M-V's vertical ionisation energy, as is any that lies above that, and the others keep Hartree–Fock's energies, which are often too deep. The rates depend strongly on those levels, so they're rougher than the peak. It's the total over all the ions that a collision gives, but leaves out excitation followed by autoionisation. Orbitals of like energies are listed together.", "on_G₀W₀'s_levels": "The same sum, on ωB97X-D3(BJ)'s orbitals in that basis, with their binding energies from PySCF's G₀W₀ (density-fitted, by analytic continuation), and with no level moved. Each estimates a band of the photoelectron spectrum, without spin–orbit coupling, though beyond about 20 eV a real band often breaks up into satellites. Levels that DFT puts deeper than 40 eV only keep DFT's energies, and are marked so. A level's make-up is Löwdin's, in the free atoms' orbitals.", "dipole_and_polarisability": "ωB97M-V without its VV10 term, in PySCF, with all electrons in x2c-TZVPPall and diffuse functions. The polarisability is the electronic part alone, from the dipole in small static fields."}, "checks_against_measurements": ["On 13 measured peak cross sections of main-group molecules (etchants, CO2 and halides of Si, Ga, Ge and Sn), BEB on Hartree–Fock's levels is off by a mean of 1.54 Å² (20.6%), and it misses the limits that were set beforehand (20% in values, 50% in their differences, and 85% of those with the right sign). Its mean signed error is -9.8%, and its largest is 3.71 Å². Its differences between related molecules are 38% off, and 10 of the 11 that are clearly not zero have the right sign. On those 13, BEB on G₀W₀'s levels is off by 22.7%, and misses the limits too. On 7 more (alcohols, oxides of nitrogen and C2H2), which are too few to judge, the two are off by 12.5% and 20.6%, or 16.1% and 19.5% with a rough value for SiMe4.", "The rates, and the cross sections away from the peak, aren't checked.", "On 240 measured photoelectron bands up to 20 eV, of 50 small closed-shell molecules with no metal (matched in order), G₀W₀ is off by a mean of 0.24 eV (1.6%) and at most 1.0 eV, which passes the limit of 3% that was set beforehand. On 58 measured first bands of closed shells, many with heavy atoms, G₀W₀ is off by a mean of 0.15 eV (1.3%) and at most 0.5 eV, which passes the limit of 3% that was set beforehand. Radicals' aren't checked.", "On 16 measured polarisabilities (of hydrides, halides, three metallocenes and OsO4), ωB97M-V is off by a mean of 0.31 Å³ (3.6%), which passes the limit of 6% that was set beforehand, as do its trends. Its mean signed error is -2.2%, and its largest is 0.93 Å³. Its differences between related molecules are 11% off, and 23 of the 23 that are clearly not zero have the right sign."], "vertical_ionisation_energy_eV": {"ωB97M-V": 8.71, "PBE0-D3(BJ)": 8.62, "r²SCAN-D4": 8.56, "B2GP-PLYP-D3(BJ)": 8.77}, "Hartree–Fock_orbitals_[binding_eV,kinetic_eV,electrons]": [[9.4, 38.2, 2, "moved to the ionisation energy"], [11.0, 57.8, 2], [12.8, 36.3, 8], [13.5, 38.3, 2], [14.0, 39.1, 4], [14.1, 30.8, 4], [14.6, 33.4, 6], [15.1, 28.9, 2], [15.1, 41.6, 2], [15.9, 36.1, 2], [16.0, 31.0, 2], [16.4, 27.6, 4], [16.8, 31.4, 2], [16.9, 36.0, 2], [17.5, 37.8, 2], [17.9, 45.9, 2], [19.0, 38.4, 2], [19.8, 42.5, 2], [20.3, 45.0, 2], [22.7, 40.0, 2], [24.1, 44.4, 2], [25.5, 34.9, 8], [28.0, 43.0, 2], [30.3, 37.4, 4], [37.3, 72.1, 2], [38.6, 66.9, 2], [306.0, 435.9, 22], [559.4, 794.4, 4]], "BEB_cross_section_Å²": {"10 eV": 0.214, "12 eV": 0.62, "15 eV": 2.21, "20 eV": 7.89, "30 eV": 17.3, "50 eV": 26.0, "70 eV": 28.3, "100 eV": 28.1, "200 eV": 22.8, "500 eV": 13.6, "1000 eV": 8.28}, "its_peak": {"eV": 81, "Å²": 28.5}, "BEB_rate_coefficient_for_Maxwellian_electrons_m³_per_s": {"kT = 2 eV": {"value": 4.4e-16, "with_the_methods'_highest_and_lowest_ionisation_energies": [4.3e-16, 4.7e-16]}, "kT = 3 eV": {"value": 3.8e-15, "with_the_methods'_highest_and_lowest_ionisation_energies": [3.8e-15, 3.9e-15]}, "kT = 5 eV": {"value": 2.8e-14, "with_the_methods'_highest_and_lowest_ionisation_energies": [2.8e-14, 2.9e-14]}, "kT = 10 eV": {"value": 1.7e-13, "with_the_methods'_highest_and_lowest_ionisation_energies": [1.7e-13, 1.7e-13]}}, "on_G₀W₀'s_levels": {"G₀W₀_levels_[binding_eV,kinetic_eV,electrons,make-up]": [[8.9, 43.0, 2, "65% C 2p, 32% O 2p"], [9.5, 61.9, 2, "61% O 2p, 32% C 2p"], [11.9, 38.1, 8, "70% C 2p"], [12.3, 39.8, 2, "62% C 2p, 24% H 1s"], [12.8, 40.2, 4, "48% C 2p, 25% H 1s"], [13.2, 44.3, 2, "43% C 2p, 29% O 2p"], [13.3, 32.1, 6, "53% C 2p, 35% H 1s"], [13.8, 33.4, 4, "54% C 2p, 31% H 1s"], [14.1, 30.1, 2, "58% C 2p, 29% H 1s"], [14.7, 33.9, 4, "57% C 2p, 22% H 1s"], [15.2, 29.1, 4, "66% C 2p, 24% H 1s"], [15.3, 38.8, 2, "47% C 2p, 22% O 2p"], [15.4, 30.6, 2, "65% C 2p"], [16.0, 39.8, 4, "53% C 2p, 21% O 2p"], [17.0, 35.3, 2, "50% C 2p, 20% H 1s"], [17.6, 41.7, 2, "51% C 2p, 22% C 2s"], [18.2, 45.6, 2, "31% O 2p, 28% C 2p"], [20.0, 40.6, 2, "39% C 2p, 23% C 2s"], [21.1, 44.8, 2, "36% C 2p, 33% C 2s"], [22.5, 35.8, 8, "47% C 2s, 32% H 1s"], [23.9, 44.0, 2, "50% C 2s, 32% C 2p"], [26.0, 38.1, 4, "62% C 2s"], [31.4, 72.7, 2, "58% O 2s"], [32.7, 66.8, 2, "55% O 2s"], [280.0, 435.5, 22, "99% C 1s", "DFT's"], [523.0, 793.8, 4, "100% O 1s", "DFT's"]], "BEB_cross_section_Å²": {"10 eV": 0.198, "12 eV": 0.722, "15 eV": 3.46, "20 eV": 10.6, "30 eV": 21.3, "50 eV": 30.5, "70 eV": 32.7, "100 eV": 32.1, "200 eV": 25.7, "500 eV": 15.2, "1000 eV": 9.23}, "its_peak": {"eV": 77, "Å²": 32.8}, "BEB_rate_coefficient_for_Maxwellian_electrons_m³_per_s": {"kT = 2 eV": 5.9e-16, "kT = 3 eV": 5.2e-15, "kT = 5 eV": 3.7e-14, "kT = 10 eV": 2.1e-13}, "agreement": "Its first level, at 8.92 eV, is 2% above ωB97M-V's vertical ionisation energy. Its peak is 15% above that on Hartree–Fock's levels, and its rate at kT = 3 eV is 36% above theirs."}, "in_ωB97M-V": {"dipole_moment_D": 2.82, "mean_polarisability_Å³": 21.9}, "atoms_in_ωB97X-D3(BJ)_Å": "C 0.000 0.000 0.000; C 1.078 0.982 0.499; C 0.962 2.314 -0.266; C 0.886 1.234 1.998; C 2.441 0.379 0.192; O 2.637 0.149 -1.099; C 3.407 0.086 1.120; C 4.673 -0.488 0.705; C 5.733 -0.807 1.769; C 6.108 0.492 2.506; C 5.146 -1.827 2.763; C 6.977 -1.398 1.098; O 4.910 -0.722 -0.494; H 0.073 -0.965 0.527; H -1.001 0.419 0.188; H 0.104 -0.187 -1.078; H -0.026 2.765 -0.082; H 1.733 3.027 0.069; H 1.081 2.161 -1.348; H -0.111 1.668 2.171; H 1.633 1.941 2.390; H 0.951 0.300 2.578; H 3.565 -0.243 -1.166; H 3.223 0.283 2.172; H 6.498 1.245 1.804; H 6.892 0.283 3.251; H 5.248 0.930 3.036; H 4.840 -2.751 2.247; H 4.270 -1.428 3.296; H 5.907 -2.093 3.515; H 7.410 -0.693 0.373; H 6.734 -2.322 0.555; H 7.737 -1.628 1.862", "run_times": ["ωB97X-D3(BJ) relaxations of a neutral species, with its vibrations, and its single points in four functionals and with spin–orbit coupling, and its ions at that structure, its Hartree–Fock orbitals and its dipole in small fields, in PySCF (33 atoms): 1,919 s on 16 vCPUs (AMD EPYC).", "ωB97X-D3(BJ) single points of a neutral and its cation, with the neutral's Hartree–Fock orbitals and G0W0 levels, in PySCF (33 atoms): 367 s on 16 vCPUs (Intel Xeon)."]}